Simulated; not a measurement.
{"formula": "TiAl3", "space_group": "I4/mmm", "property": "an error bar on a formation energy", "method": {"name": "BEEF-vdW's ensemble, starting from the crystal as relaxed in r²SCAN", "program": "VASP 6.6.1", "settings": {"compare": "elements"}, "run_in": "BEEF-vdW", "as_run": ["Energies in BEEF-vdW, by VASP. Each spread is one standard deviation over its ensemble of functionals, with the structures and densities held.", "The crystal was relaxed again in BEEF-vdW, without spin, as its ground state had no moments, and its volume grew by 1.2%."], "by_quantity": ["formation energy: BEEF-vdW, with its ensemble's spread"], "in_general": "The crystal, its elements and competing phases are relaxed in BEEF-vdW, which has an ensemble of variants (Wellendorff et al., 2012). All variants are GGAs with the same dispersion, so their spread misses shared errors. Of our 124 nonmagnetic compounds, 65% had a measured enthalpy within one spread. BEEF-vdW's formation enthalpies averaged 0.18 eV per atom too shallow for insulators, 0.12 for carbides, nitrides and borides, and about right for intermetallics. VASP gives the energies, their parts, forces and stresses, and ASE makes the ensemble's members from the parts. Our own scripts step the structures to their minima, take differences between phases, and work out the members' spread and shares."}, "notes": ["Energies in BEEF-vdW, by VASP. Each spread is one standard deviation over its ensemble of functionals, with the structures and densities held.", "It wasn't set against any competing phase."], "values": {"formation_energy_in_BEEF-vdW_in_eV_per_atom": -0.406, "spread_of_the_formation_energy_over_BEEF-vdW's_ensemble_in_eV_per_atom": 0.022}, "structure": {"cell": {"a": 3.824, "c": 8.562}, "sites": [["Ti", "2a", 0, 0, 0], ["Al", "2b", 0, 0, 0.5], ["Al", "4d", 0, 0.5, 0.25]], "relaxed_in": "r²SCAN", "starting_structure": "a calculated one from the Materials Project"}, "notes_on_the_results": {"notes": ["The crystal was relaxed again in BEEF-vdW, without spin, as its ground state had no moments, and its volume grew by 1.2%.", "Formation energy: −0.406 eV per atom, with a spread of 0.022, from hcp Ti (space group P6_3/mmc) and fcc Al (space group Fm-3m)."], "on_the_method": {"uncertainty_of_the_calculation": {"formation energy": "0.02 eV per atom"}}}, "run_times": {"this_calculation": ["VASP, BEEF-vdW single point (4 atoms, 75 k-points, light settings): 15 s on 16 vCPUs (AMD EPYC).", "The learned potential PET-OMat, finite-difference Hessian to precondition DFT's relaxation, 2 runs (4 atoms): 8 to 11 s each on 4 vCPUs (Intel Xeon).", "VASP, BEEF-vdW relaxation, 2 runs (4 atoms, 3 steps): 1.9 min (400 k-points) and 2.5 min (2,025 k-points) on 16 vCPUs (AMD EPYC).", "VASP, BEEF-vdW single point with its error ensemble, 3 runs: from 16 s (1 atom, 19×19×19 k-mesh) to 31 s (4 atoms, 2,025 k-points) on 16 vCPUs, summing to 77 s.", "Together these used 97 vCPU-minutes."]}}